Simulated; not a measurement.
{"formula": "C7H8KNO3", "space_group": "P2_1/c", "property": "refractive index and optical absorption", "method": {"name": "r²SCAN+rVV10 by independent particles, moved to HSE06's gap, without excitons, local fields, phonons or spin–orbit coupling", "program": "dft", "known_error": "In our tests on 54 crystals with direct gaps over 1.2 eV, it missed the refractive index measured below the gap by 3% on average, while Abbe numbers were about a quarter too high, and absorption near the edge was often only half the measured."}, "notes": ["Local fields would lower the index and the absorption most for light polarised perpendicular to its layers. In our tests on four layered semiconductors, that index less the one within the layers was 0.2 to 0.6 too high, so a large birefringence may be half the real one, and a small one many times too small or of the wrong sign.", "The remaining notes are on the crystal's structure and ground state.", "The gap in r²SCAN+rVV10 is typically 20 to 30% too narrow, by our tests."], "structure": {"cell": {"a": 14.582, "b": 7.457, "c": 7.298, "beta": 96.78}, "sites": [["K", "4e", 0.0197, 0.2449, 0.0711], ["C", "4e", 0.1516, 0.5852, 0.7824], ["C", "4e", 0.2523, 0.5511, 0.7727], ["C", "4e", 0.2957, 0.6479, 0.6437], ["C", "4e", 0.3046, 0.075, 0.3857], ["C", "4e", 0.3877, 0.6225, 0.62], ["C", "4e", 0.3984, 0.0981, 0.3632], ["C", "4e", 0.4393, 0.4984, 0.7323], ["O", "4e", 0.1053, 0.0276, 0.3618], ["O", "4e", 0.1173, 0.7265, 0.7062], ["O", "4e", 0.1285, 0.0643, 0.8316], ["N", "4e", 0.2665, 0.1799, 0.513], ["H", "4e", 0.1402, 0.5588, 0.2926], ["H", "4e", 0.1864, 0.1143, 0.8899], ["H", "4e", 0.2075, 0.1305, 0.554], ["H", "4e", 0.2541, 0.7442, 0.5598], ["H", "4e", 0.312, 0.2307, 0.6152], ["H", "4e", 0.418, 0.699, 0.5161], ["H", "4e", 0.4385, 0.1935, 0.4519], ["H", "4e", 0.4881, 0.5231, 0.2807]], "relaxed_in": "r²SCAN+rVV10", "starting_structure": "a measured one from the Crystallography Open Database"}, "values": {"refractive_index_at_long_wavelengths": 1.72, "electronic_permittivity": 2.97, "refractive_index_at_589_nm": 1.77, "refractive_index_at_589_nm_by_polarisation": {"at 25° from c": 1.68, "along b": 1.74, "at 18° from a": 1.88}, "birefringence_at_long_wavelengths": 0.175, "birefringence_at_589_nm": 0.198, "abbe_number": 21, "onset_of_direct_absorption_at_1_per_μm_eV": 4.23, "onset_above_band_gap_eV": 0.04, "onset_of_direct_absorption_at_10_per_μm_eV": 4.25, "direct_absorption_at_589_nm_per_μm": 0, "efficiency_of_an_ideal_solar_cell_0.5_μm_thick_by_direct_absorption_percent": 0.0}, "ground_state": {"method": "r²SCAN+rVV10", "program": "dft", "energy_above_hull_meV_per_atom": 109, "magnetic_order": "none"}, "notes_on_the_results": {"notes": ["Every transition is moved up by 0.78 eV, which makes the least direct gap 4.23 eV, as in HSE06. The band gap in HSE06 is 4.19 eV, and without phonons nothing is absorbed between the two.", "The transition across r²SCAN+rVV10's least direct gap, at Γ, is forbidden or nearly so: its Kane energy 2|p|²/m is under 0.01 eV. The first transition at that point whose mean Kane energy is 1 eV or more lies 1.13 eV higher. But absorption is strong just above that gap, so the transition across the least direct gap doesn't describe the edge.", "The polarisations' onsets lie close together: their spread, from where one reaches 1 per μm to where all do, is 0.01 eV.", "Up to 11 eV, the mean ε₂, smoothed by 0.1 eV, has peaks of 2.7 at 4.4 eV, 4.6 at 5.6 eV, 2.0 at 6.4 eV and 1.5 at 8.2 eV.", "The onsets share the error of HSE06's gap. In our tests on crystals other than halides to which it gave 4 to 6 eV, HSE06 missed 14 measured band gaps by 0.4 eV on average, nearly always too narrow, and 28 edges of absorption by as much, either way."]}, "run_times": {"this_property": ["HSE06 single point with band energies (80 atoms, 8 k-points, bands at 5 k-points): 46 s on 32 vCPUs (Intel Xeon).", "r²SCAN+rVV10 single point with independent-particle optics (80 atoms, 24 k-points, 12-point k-mesh for the optics, 328 bands, k·p interpolation between the k-points): 41 s on 16 vCPUs (AMD EPYC).", "r²SCAN+rVV10 single point with independent-particle optics (80 atoms, 24 k-points, 1 k-point for the optics, 111 empty bands): 40 s on 16 vCPUs (AMD EPYC).", "Together these used 46 vCPU-minutes."]}}